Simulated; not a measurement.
{"formula": "Y3PdAg2", "space_group": "P4/mmm", "property": "plasma frequency and Fermi velocity", "method": {"name": "r²SCAN", "program": "The DFT code and BoltzTraP2 26.3.1", "known_error": "In our tests on 28 metals, its plasma frequencies missed the measured ones by 13% in the median and were mostly too high, most of all in the magnets Fe and FeSn, at 1.7 and 2.6 times the measured."}, "notes": ["BoltzTraP2 interpolated the bands from 355 irreducible k-points. The sums over the Fermi surface are at 300 K, without spin–orbit coupling. The plasma frequency is Drude's, unscreened. All electrons are taken to have one mean free path λ, which isn't calculated. Correlations that make electrons heavier are left out."], "structure": {"cell": {"a": 3.577, "c": 10.797}, "sites": [["Y", "1a", 0, 0, 0], ["Y", "2g", 0, 0, 0.3425], ["Pd", "1d", 0.5, 0.5, 0.5], ["Ag", "2h", 0.5, 0.5, 0.1695]], "relaxed_in": "r²SCAN", "starting_structure": "a calculated one from the Alexandria database"}, "values": {"plasma_frequency_eV": 5.13, "rms_fermi_velocity_1e5_m_per_s": 5.84, "resistivity_times_mean_free_path_1e-16_ohm_m2": 11.6, "lowest_plasma_frequency_eV": 4.66, "highest_plasma_frequency_eV": 5.35, "resistivity_times_mean_free_path_along_best_axis_1e-16_ohm_m2": 10.7, "resistivity_times_mean_free_path_along_worst_axis_1e-16_ohm_m2": 14.1}, "ground_state": {"method": "r²SCAN", "program": "dft", "energy_above_hull_meV_per_atom": 14, "magnetic_order": "none"}, "notes_on_the_results": {"notes": ["The plasma frequency is 5.35 eV in the ab plane and 4.66 along c, with a root mean square of 5.13. On their own k-mesh, these sums have 0.68 states per eV and atom at the Fermi level.", "The resistivity times λ is 10.7 × 10⁻¹⁶ Ω m² in the ab plane and 14.1 along c, with a harmonic mean of 11.6."]}, "run_times": {"this_property": ["r²SCAN single point with band energies, 2 runs (6 atoms, 324 k-points): 13 s (bands at 60 k-points) and 16 s (bands at 156 k-points) on 4 vCPUs (AMD EPYC).", "r²SCAN single point with band energies, 3 runs (6 atoms, 324 k-points): from 8 s (bands at 355 k-points) to 12 s (bands at 320 k-points) on 16 vCPUs (AMD EPYC), summing to 32 s.", "BoltzTraP2, band interpolation and Boltzmann transport, 3 runs (6 atoms, 6 bands): from 6 s (60 irreducible k-points) to 8 s (355 irreducible k-points) on 4 vCPUs (AMD EPYC), summing to 22 s.", "Together these used 12 vCPU-minutes."]}}